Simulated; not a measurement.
{"formula": "Ba4SrMg5", "space_group": "P4/mmm", "property": "Bader charges", "method": {"name": "r²SCAN, with Bader's analysis of the density", "program": "our DFT code", "known_error": "In our tests on over 100 crystals, our DFT code's and VASP's mean charges of an element differed by 0.01 e in the median, and by about 0.3 e at most, in perchlorates, where our DFT code's match a calculation with all the electrons."}, "notes": ["Sites are numbered by element in the order of the structure's list, and are given only where an element's atoms differ by 0.05 e or more.", "A Bader charge is not an oxidation state: in a salt it's usually smaller, and in an alloy it also counts how the atoms share the space.", "Our own script averages the atoms' charges, and gives any maximum of the density on a bond between two like atoms of a non-metal or metalloid to those atoms.", "Electrons between the atoms, as in an electride, count as an atom's unless the density has a maximum there."], "values": {"mean_charges_e": {"Ba": 0.9, "Sr": 1.13, "Mg": -0.95}, "charges_of_unlike_sites_e": {"Mg1": -0.91, "Mg2": -1.02, "Mg3": -0.9}, "mean_basin_volumes_Å3": {"Ba": 36.6, "Sr": 26.1, "Mg": 47.4}}, "structure": {"cell": {"a": 4.34, "c": 21.747}, "sites": [["Ba", "2g", 0, 0, 0.194], ["Ba", "2g", 0, 0, 0.3982], ["Sr", "1a", 0, 0, 0], ["Mg", "1d", 0.5, 0.5, 0.5], ["Mg", "2h", 0.5, 0.5, 0.0896], ["Mg", "2h", 0.5, 0.5, 0.2962]], "relaxed_in": "r²SCAN", "starting_structure": "a calculated one from the Alexandria database"}, "ground_state": {"method": "r²SCAN", "program": "our DFT code", "energy_above_hull_meV_per_atom": 31, "magnetic_order": "none"}, "run_times": {"this_property": ["Our DFT code, r²SCAN single point with Bader charges (10 atoms, 256 k-points): 24 s on 4 vCPUs (AMD EPYC)."]}}